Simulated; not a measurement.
{"fragment": "Al(CH3CH(CH2)CH3)2F", "formula": "AlC8H18F", "abbreviations": {"CH3CH(CH2)CH3": "isobutyl, C4H9"}, "face": "Al₃Ta(110)", "about": "Part of a network of reactions for the thermal atomic layer deposition of Al3Ta on itself. The slab was cut from the crystal at rev-vdW-DF2's lattice (a = 3.846, c = 8.550 Å), and is 8.1 Å thick, with its lowest 57% of atoms held and Al outermost. In rev-vdW-DF2 it had the lowest surface energy of 23 endings of 9 low-index faces that aren't polar, each in its smallest cell, at chemical potentials midway between those of the film's equilibria with its two neighbouring solids. In rev-vdW-DF2's tests of this slab with Cl, CO and an adatom, a finer k-mesh than the energies' moved an energy of adsorption by up to 0.01 eV (0.7%), a wider cell (where the site was the same) by 0.01 eV (0.6%), and more held layers by 0.04 eV (2.3%), where the percentages are of those energies' mean size.", "method": "Plane-wave PAW DFT. rev-vdW-DF2 made the structures and vibrations, from starts that learned potentials proposed, and r²SCAN+rVV10, optB88-vdW and RPBE are single points on those structures. optB88-vdW is close kin to rev-vdW-DF2, so their agreement shows little, and RPBE has no dispersion, so it binds large fragments too weakly. A star marks what is adsorbed. Each fragment is alone in its cell on a clean face, where a film that grows is crowded and rough. Energies are electronic, with no zero-point energy unless they say so. The slab is Al88Ta24, with its lowest 64 atoms held, in a cell of 1.86 nm² by 27.5 Å, with a dipole correction. Its k-mesh is 2×2 shifted for structures and 3×3 shifted for energies, which are extrapolated from a Gaussian smearing of 0.2 eV. Each energy had a search for lower electronic states. rev-vdW-DF2's also tested for a magnet, and the other methods have spin only where it found one. Free molecules and solids were relaxed in rev-vdW-DF2 too, in cells and meshes of their own, and each method has one cutoff for them and the slab. Atoms count as bonded within 1.22 times the sum of their covalent radii plus 0.1 Å, and hollows of different stacking aren't told apart. Wavenumbers are with the slab held still, so by the reduced mass the stretch of a bond to one of its atoms is too low, by up to about half where that atom is much the lighter.", "search": "The learned potential PET-MAD relaxed 112 starts, which were made by docking it at random sites. It then tried 96 changes to the lowest. Another learned potential relaxed 144 more starts. DFT relaxed 4 of the proposed structures.", "known_errors": ["Against 9 binding energies of H, O and small molecules on Ru, Rh and Ir, derived from measurements, the mean absolute error was 0.33 eV (29% of the mean size) in rev-vdW-DF2, 0.49 (43%) in r²SCAN+rVV10, 0.33 (29%) in optB88-vdW and 0.29 (25%) in RPBE. In rev-vdW-DF2, all of them were too strong. RPBE's error is mostly that of NH₃ and two alkanes, which it binds too weakly or not at all. In rev-vdW-DF2, 7 differences between them of over 0.2 eV (0.61 on average) were 25% off, and 100% had the right sign. So rev-vdW-DF2 missed our pass mark (0.2 eV and 25%, with differences under 50% off and 85% right in sign). Trends between faces are barely tested. No measured case had a halogen, a precursor or a large ligand, or was on Mo or a compound.", "In all 26 whole reactions that were checked against tabulated enthalpies (of metal halides, carbonyls and RuO₄), all four methods put the way from the gaseous precursor to the film too far uphill, by a mean 1.6 to 1.9 eV a molecule (47% to 57% of the mean size). Their spread doesn't show this error, and how it's shared among the steps is unknown.", "A random 75 early fragments were searched again, about three times as hard and from another seed. In rev-vdW-DF2 that found a state over 0.1 eV lower (3% of a mean formation energy) in 6 of them, by at most 0.8 eV. The larger ones among them had had about 50 to 65 starts on PET-MAD, where later ones have 112."], "first_starts_that_became_something_else_on_PET-MAD": {"Al(CH3CH(CH2)CH3)F* + CH3CH(CH2)CH3*": 5}, "adsorption_energy_eV": {"reaction": "Al(CH3CH(CH2)CH3)2F(g) → Al(CH3CH(CH2)CH3)2F*", "rev-vdW-DF2": -1.92, "r²SCAN+rVV10": -2.16, "optB88-vdW": -1.97, "RPBE": -0.49, "range": "1.67 eV, 102% of their mean size (0.24 eV without RPBE)", "signs": "agree"}, "formation_energy_eV": {"reaction": "Al(solid) + 8 CH4(g) + HF(g) → Al(CH3CH(CH2)CH3)2F* + 7.5 H2(g)", "rev-vdW-DF2": 1.87, "r²SCAN+rVV10": 2.26, "optB88-vdW": 1.57, "RPBE": 4.54, "range": "2.97 eV, 116% of their mean size (0.69 eV without RPBE)", "signs": "agree"}, "desorption": {"about": "Whole, by detailed balance with an ideal gas, assuming that every collision sticks with no barrier, on 15 sites a nm². It may react sooner. The adsorbate's atoms vibrate harmonically on a rigid slab, with imaginary modes and those under 50 cm⁻¹ raised to that, which understates the entropy of what is loosely bound.", "°C": [200, 300, 400], "rev-vdW-DF2_zero_point_change_on_adsorbing_eV": -0.02, "free_energy_of_adsorption_at_10_Pa_eV": {"rev-vdW-DF2": [-0.43, -0.12, 0.19], "r²SCAN+rVV10": [-0.67, -0.36, -0.05], "optB88-vdW": [-0.47, -0.16, 0.15]}, "log10_rate_constant_per_s": {"rev-vdW-DF2": [-0.7, 2.7, 5.1], "r²SCAN+rVV10": [-3.3, 0.6, 3.4], "optB88-vdW": [-1.2, 2.4, 4.8], "range": [2.6, 2.1, 1.7]}, "unbound_at_this_structure_or_too_weakly_bound_for_a_rate_in": ["RPBE"]}, "in_rev-vdW-DF2": {"bonded": "Al to 2 Al and 1 Ta; C to 1 Al; F to 1 Al", "bonds_to_the_slab_Å": {"Al1–Al(s)": [2.63, 2.77], "Al1–Ta(s)": [2.81], "C2–Al(s)": [2.19], "F28–Al(s)": [1.87]}, "own_bonds_Å": {"Al1–C2": 2.32, "C2–C5": 1.54, "C5–C7": 1.53, "C5–C11": 1.53, "Al1–C15": 1.99, "C15–C18": 1.53, "C18–C20": 1.53, "C18–C24": 1.53, "Al1–F28": 1.89}, "bader_charge_e": -1.02, "bader_charges_e": {"Al1": 1.55, "C2": -0.8, "C5": 0.08, "C7": 0.03, "C11": 0.01, "C15": -0.65, "C18": 0.08, "C20": 0.03, "C24": 0.01, "F28": -0.96}, "work_function_eV": {"clean": 4.01, "with_it": 3.79}, "d_band_centre_of_the_bonded_atoms_when_clean_eV": 0.47, "largest_move_of_a_slab_atom_Å": 0.17, "wavenumbers_cm-1": "32 42 63 67 75 86 100 109 132 163 164 187 192 218 231 241 255 264 294 327 364 375 385 391 424 434 508 562 630 649 799 805 888 893 933 936 943 943 984 992 1046 1058 1137 1152 1165 1169 1173 1199 1265 1271 1280 1283 1346 1346 1359 1363 1370 1383 1426 1427 1435 1436 1446 1447 1449 1449 2617 2725 2870 2884 2895 2917 2924 2927 2929 2930 2982 2986 2988 2991 2995 3000 3000 3001", "poses_and_their_eV_above_it_on_the_structures_mesh": [["Al to 2 Al and 1 Ta; C to 1 Al; F to 1 Al", 0.0], ["Al to 2 Al and 1 Ta; C to 1 Al; F to 1 Al", 0.07], ["Al to 3 Al and 1 Ta; C to 1 Al; F to 1 Al", 0.09]], "structure_Å": "Al1 0.00 0.00 1.58; C2 0.01 -2.20 2.33; H3 -0.35 -1.51 3.12; H4 -0.87 -2.88 2.24; C5 1.19 -2.97 2.92; H6 1.51 -3.75 2.18; C7 0.78 -3.76 4.17; H8 -0.05 -4.44 3.95; H9 1.62 -4.35 4.57; H10 0.45 -3.07 4.97; C11 2.41 -2.09 3.20; H12 2.19 -1.36 3.99; H13 2.72 -1.54 2.29; H14 3.27 -2.69 3.52; C15 0.74 1.01 3.13; H16 1.84 0.85 3.13; H17 0.37 0.55 4.07; C18 0.45 2.51 3.17; H19 0.70 2.94 2.15; C20 1.36 3.26 4.14; H21 1.17 4.35 4.11; H22 1.19 2.92 5.17; H23 2.42 3.09 3.90; C24 -1.02 2.81 3.43; H25 -1.68 2.34 2.69; H26 -1.22 3.90 3.42; H27 -1.32 2.43 4.42; F28 -1.86 -0.12 1.86; Ta(s) 0.20 0.39 -1.20; Al(s) 0.00 -2.21 0.14; Al(s) -2.29 -0.40 0.06"}, "run_times": ["a search for a fragment's poses with the learned potential PET-MAD (140 atoms): 1,979 s on 16 vCPUs (Intel Xeon).", "relaxations with a learned potential, and not DFT (140 atoms): 33 s on one shared H100.", "rev-vdW-DF2 relaxation of a slab, 5 runs (112 to 140 atoms): 74 to 462 s each on 16 vCPUs (AMD EPYC, Intel Xeon).", "rev-vdW-DF2 single point on a slab, with a search for lower electronic states, 3 runs (112 to 140 atoms): 42 to 602 s each on 16 vCPUs (AMD EPYC, Intel Xeon).", "r²SCAN+rVV10 single point on a slab, with a search for lower electronic states, 2 runs (112 to 140 atoms): 257 to 506 s each on 16 vCPUs (AMD EPYC, Intel Xeon).", "optB88-vdW single point on a slab, with a search for lower electronic states, 2 runs (112 to 140 atoms): 103 to 412 s each on 16 vCPUs (AMD EPYC, Intel Xeon).", "RPBE single point on a slab, with a search for lower electronic states, 2 runs (112 to 140 atoms): 82 to 89 s each on 16 vCPUs (AMD EPYC, Intel Xeon).", "rev-vdW-DF2 force constants of an adsorbate by finite differences in the DFT code, 5 runs (140 atoms): 971 to 1,864 s each on 16 vCPUs (AMD EPYC, Intel Xeon)."]}